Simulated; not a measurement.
{"formula": "Ra(OH)Cl·2H2O", "space_group": "P4/nmm", "property": "spin–orbit splittings at the band edges", "method": {"name": "r²SCAN with spin–orbit coupling", "program": "dft", "known_error": "In our tests on 11 semiconductors with no atom heavier than tellurium, r²SCAN's split-off energies were typically 5% under the measured ones (in Carrier and Wei, arXiv:cond-mat/0403409), while its gaps are usually too narrow, and its spin splittings have had only one test against measurement (Sakano et al., arXiv:1205.3005)."}, "notes": ["The bands, and so the gap, were made self-consistent with spin–orbit coupling, with no atom moved.", "The crystal has an inversion, which with time reversal keeps every level twofold, so no band's spins are split.", "The remaining notes are on the crystal's structure and ground state.", "Nearly all the compounds of Ra from which the hull is built are copies of like elements' compounds, so a missing competing phase is likelier than usual.", "The gap in r²SCAN+rVV10 is typically 20 to 30% too narrow, by our tests."], "structure": {"origin_choice": 2, "cell": {"a": 4.562, "c": 11.499}, "sites": [["Ra", "2c", 0.25, 0.25, 0.1852], ["O", "2c", 0.25, 0.25, 0.561], ["O", "4f", 0.75, 0.25, 0.3315], ["H", "2c", 0.25, 0.25, 0.4774], ["H", "8i", 0.25, 0.5709, 0.6171], ["Cl", "2c", 0.25, 0.25, 0.9002]], "relaxed_in": "r²SCAN+rVV10", "starting_structure": "a guess, made by putting other elements into another crystal's structure, with its cell estimated from like compounds, by learned potentials and a fit to DFT's volumes"}, "values": {"r²SCAN_gap_without_the_coupling_eV": 5.37, "r²SCAN_gap_with_the_coupling_eV": 5.37, "valence_top_at": "Γ", "conduction_bottom_at": "Γ", "valence_spin_splitting_meV": 0, "valence_spin_splitting_coefficient_α_eV_Å": 0, "conduction_spin_splitting_meV": 0, "conduction_spin_splitting_coefficient_α_eV_Å": 0}, "ground_state": {"method": "r²SCAN+rVV10", "program": "dft", "energy_above_hull_meV_per_atom": 0, "magnetic_order": "none"}, "notes_on_the_results": {"notes": ["Without the coupling, neither edge is a threefold level that lies clear of the other bands, so no split-off energy is given."]}, "run_times": {"this_property": ["r²SCAN single point, 2 runs (20 atoms): 5 s (36 k-points) and 9 s (192 k-points) on 4 vCPUs (AMD EPYC).", "r²SCAN single point with band energies, 2 runs (20 atoms, 36 k-points): 10 s (bands at 40 k-points) and 12 s (bands at 7 k-points) on 4 vCPUs.", "r²SCAN+SOC single point with band energies (20 atoms, 36 k-points, with a search for the band edges over many further k-points): 2.1 min on 16 vCPUs (Intel Xeon).", "Together these used 37 vCPU-minutes."]}}